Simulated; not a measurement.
{"formula": "MnTa2Se4", "space_group": "C2/m", "property": "surface energy and work function", "of": {"face": "(1 0 0)", "termination": "half a plane of Mn, with Se at 1.36 Å beneath it as cut"}, "method": {"name": "r²SCAN on a slab", "program": "dft", "known_error": "In our r²SCAN tests on four faces of Fe and Ni, work functions were 0.25 to 1.0 eV too low, and Fe's mean surface energy matched measurement; other magnets' are untested."}, "notes": ["The slab was started in the crystal's magnetic order, and no other was tried at the face.", "The surface stress is rough: in our test on one face of a metal, it went from 0.8 to 1.9 N/m with the mesh and the thickness.", "The moments are sizes, for each element's outermost atoms, however deep those lie. Each is within a sphere whose radius is about 0.4 of its atom's shortest bond, so a change in that bond at the face changes the value by that alone.", "The cut leaves half of one plane on each side, and a face that ends in a whole plane can have very different values.", "The cut breaks 13.6 Mn–Se (2.61 to 2.72 Å) and 4.5 Mn–Ta (3.30 Å) bonds per nm², for the two new faces together.", "The slab is bare and stoichiometric. A learned potential (PET-OMat) chose its cut and starting positions, from which r²SCAN relaxed it. A reconstruction may have been missed, and no other thickness was tried.", "The values leave out spin–orbit coupling.", "The remaining notes are on the crystal's structure and ground state.", "A non-collinear magnetic order, of which none was calculated, may be lower.", "Without a U, r²SCAN can turn an insulating sulfide or selenide with moments into a metal, as r²SCAN did GaV₄S₈ in our tests, though most such metals had no gap in HSE06 either.", "r²SCAN can give a metal moments that are too large, or that the real one lacks, and can choose the wrong order."], "structure": {"cell": {"a": 14.242, "b": 3.485, "c": 6.315, "beta": 115.18}, "sites": [["Mn", "2a", 0, 0, 0], ["Ta", "4i", 0.2534, 0, 0.3175], ["Se", "4i", 0.1053, 0, 0.4536], ["Se", "4i", 0.3572, 0, 0.0203]], "relaxed_in": "r²SCAN", "starting_structure": "a calculated one from the Alexandria database", "slab": {"atoms": 28, "thickness_A": 12.9, "surface_cell": {"a": 6.97, "b": 7.21, "gamma": 118.9}}}, "values": {"surface_energy_J_per_m2": 0.53, "work_function_eV": 3.68, "tensile_surface_stress_averaged_over_directions_N_per_m": 0.2, "outer_atoms_move_out_from_slab_middle_A": {"Mn": -0.47}, "moment_within_spheres_of_topmost_atoms_μB": {"Mn": 4.1}, "their_moment_within_spheres_in_the_crystal_μB": {"Mn": 4.24}}, "ground_state": {"method": "r²SCAN", "program": "dft", "energy_above_hull_meV_per_atom": 23, "magnetic_order": "antiferromagnetic"}, "run_times": {"this_property": ["The learned potential PET-OMat, first guess at the structure, which DFT may not use (14 atoms): 14 s on 4 vCPUs (AMD EPYC).", "The learned potential PET-OMat, screening and relaxations of candidate slabs, 3 runs (at most 96 atoms): from 64 s (1 face) to 4.3 min (15 faces) on 16 vCPUs, summing to 6.8 min.", "r²SCAN relaxation in a fixed cell, 4 runs (28 atoms, 30 k-points, spin-polarised, cell with vacuum): from 89 s (5 steps) to 5.2 min (7 steps) on 16 vCPUs (Intel Xeon), summing to 16 min.", "r²SCAN single point, 7 runs (spin-polarised): from 44 s (14 atoms, 768 k-points) to 4.3 min (28 atoms, 64 k-points, cell with vacuum) on 16 vCPUs, summing to 14 min.", "Together these used 9.7 vCPU-hours.", "These runs were for 4 cuts of its faces together."]}}